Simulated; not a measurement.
{"material": "Fd-3m Ti₂C(100) on P4₂/mnm RuO₂(110)", "family": "joints between two conductors", "design": {"substrate": "RuO2", "film": "Ti2C", "fit": 1}, "method": "One abrupt interface between two stoichiometric slabs in vacuum, at 0 K, with the film strained to the substrate. Indices are on the axes of each space group's standard setting. Each crystal was relaxed beforehand in r²SCAN+rVV10 in VASP. The learned potential PET-MAD ranked its faces and endings, and with D3 chose the arrangement, and but for magnetic metals and some other magnets set the film's thinning and inner displacements and each slab's far face, which DFT holds as they are. r²SCAN+rVV10 in our DFT code (PAW, 480 eV, dipole correction) relaxed up to 6 Å on each side of the interface, and the same atoms of each slab alone, for up to three pairs of endings. The values are those of the pair with the highest work of separation less the cost of its two cuts, which is the potential's less what the bare slabs gain in DFT.", "check_against_measurements": {"summary": "The works were compared with published values for 30 pairs. The 6 pairs of solid elements, whose values rest on estimated surface energies, were 0.27 J/m² off (root mean square), but the 24 of a metal on a carbide, nitride or boride, mostly measured as liquid drops and then raised by 28% (the median by which the solid metals' calculated surface energies exceed their liquids' measured surface tensions), were 1.3 J/m² too high on average, and their differences hardly beat predicting none (1.15 against 1.26 J/m²). The work functions of 41 faces, nearly all of elements, were 0.31 eV off, and 0.11 eV too low on average. Works between other compounds, and the distance, are unchecked. About a fifth of the library was added after this comparison: most of its magnets, ordered alloys and semimetals, every crystal of over 24 atoms, and those with Pr, Nd or a noble gas.", "properties": {"work of separation": {"bar": "missed, with an error in a change of 1.18 J/m², against a bar of 0.45 and 1.44 for predicting no change", "least_change_taken_as_resolved": "1.45 J/m²"}, "contact potential": {"bar": "missed, with an error in a change of 0.41 eV, against a bar of 0.30 and 0.82 for predicting no change", "least_change_taken_as_resolved": "0.45 eV"}}}, "warnings": ["Nothing tests how far the two crystals would react in time, or whether this interface could be grown. Other faces, endings or oxygen contents can give very different values."], "caution": "Some of these results are doubtful; see the notes after them.", "substrate": {"formula": "RuO2", "space_group": "P4_2/mnm", "lattice_lengths_A": [4.469, 4.469, 3.11], "face": "(110)", "cells_in_the_ending": 1, "outer_planes_before_relaxing": "O, Ru₂O₂ at 1.2 Å, O at 2.5 Å", "on_the_relaxed_bare_face": "each element's outermost atom lies at a depth of 0.0 Å for O and 1.1 Å for Ru", "bare_work_function_eV": 5.48}, "film": {"formula": "Ti2C", "space_group": "Fd-3m", "lattice_lengths_A": [8.612, 8.612, 8.612], "face": "(100)", "cells_in_the_ending": 1, "outer_planes_before_relaxing": "Ti₄C₂, Ti₄C₂ at 2.2 Å", "on_the_relaxed_bare_face": "each element's outermost atom lies at a depth of 0.0 Å for C and 0.1 Å for Ti", "note": "The lattice lengths are the unstrained crystal's, and the bare levels the strained film's.", "bare_work_function_eV": 3.75}, "fit": "1 cell of Ti₂C(100) on 2 of RuO₂(110), with [01-1] along [001], in 39.3 Å² and 84 atoms; the film is strained by +3.8% and +2.1% in the plane and −4.4% along its normal", "values": {"work_of_separation_J_per_m2": 6.51, "shortest_distance_across_A": 1.95, "contact_potential_eV": -1.73}, "standard_errors": {}, "definitions": {"work_of_separation_J_per_m2": "The energy to part the interface into two relaxed slabs, with the film still strained.", "shortest_distance_across_A": "The shortest distance between an atom of the substrate and one of the film.", "contact_potential_eV": "The film's work function less the substrate's, on the bare faces that join."}, "search": ["the learned potential PET-MAD, with D3's dispersion, relaxed 32 placings, and has a work of separation of 6.75 J/m² for this one", "RuO₂ ends, before relaxing and in one cell of its face, in O, Ru₂O₂ at 1.2 Å, O at 2.5 Å", "Ti₂C ends, before relaxing and in one cell of its face, in Ti₄C₂, Ti₄C₂ at 2.2 Å"], "other_endings": [], "bonding": "shortest distance across 1.95 Å (Ti–O, the film's atom first); contacts within 1.17 times their covalent radii and 0.7 Å of both atoms' shortest: Ti–O 35.6 per nm² at 1.95–2.40 Å, C–Ru 5.1 per nm² at 2.11–2.12 Å", "structure": {"cell_A": [[6.22, 0.0, 0.0], [0.0, 6.32, 0.0], [0.0, 0.0, 36.0]], "symbols": "O Ru Ru O O O O Ru Ru O O O O Ru Ru O O O O Ru Ru O O O O Ru Ru O O O O Ru Ru O O O O Ru Ru O O O O Ru Ru O O O Ti Ti C C Ti Ti Ti Ti C C Ti Ti Ti Ti C C Ti Ti Ti Ti C C Ti Ti Ti Ti C C Ti Ti Ti Ti C C Ti Ti", "substrate_atoms": 48, "positions_from_the_learned_potential_A": [[6.22, 0.0, 6.54], [0.0, 3.16, 7.81], [1.55, 0.0, 7.63], [1.56, 1.96, 7.66], [1.56, 4.36, 7.66], [0.0, 0.0, 8.92], [6.22, 3.16, 9.68], [0.0, 0.0, 10.86], [1.55, 3.16, 10.89], [1.56, 5.1, 10.88], [1.56, 1.22, 10.87], [0.0, 3.16, 12.11], [0.0, 0.0, 12.81], [0.0, 3.16, 14.02], [1.55, 0.0, 14.04], [1.55, 1.94, 14.03], [1.55, 4.38, 14.03], [0.0, 0.0, 15.26], [0.02, 3.16, 16.0], [6.22, 0.0, 17.24], [1.55, 3.16, 17.21], [1.56, 5.1, 17.19], [1.56, 1.22, 17.18], [0.04, 3.16, 19.0], [3.11, 0.0, 6.54], [3.11, 3.16, 7.81], [4.66, 0.0, 7.63], [4.67, 1.96, 7.66], [4.67, 4.36, 7.66], [3.11, 0.0, 8.92], [3.11, 3.16, 9.68], [3.11, 0.0, 10.86], [4.67, 3.16, 10.89], [4.67, 5.1, 10.88], [4.67, 1.22, 10.87], [3.11, 3.16, 12.11], [3.11, 0.0, 12.81], [3.11, 3.16, 14.02], [4.66, 0.0, 14.04], [4.67, 1.94, 14.05], [4.66, 4.38, 14.04], [3.11, 6.32, 15.26], [3.08, 3.16, 16.0], [3.11, 0.0, 17.24], [4.66, 3.16, 17.11], [4.67, 5.1, 17.13], [4.67, 1.22, 17.11], [3.07, 3.16, 19.01], [2.95, 3.16, 29.16], [0.14, 3.16, 29.17], [1.55, 4.72, 29.46], [1.54, 1.58, 29.46], [0.13, 6.31, 29.37], [2.95, 6.31, 29.37], [1.54, 1.45, 27.28], [1.54, 4.87, 27.27], [3.09, 6.32, 27.34], [0.0, 6.32, 27.34], [4.65, 4.88, 27.39], [4.65, 1.43, 27.39], [6.08, 6.32, 25.27], [3.23, 6.32, 25.27], [4.65, 1.58, 25.33], [4.66, 4.73, 25.33], [3.23, 3.16, 25.37], [6.08, 3.16, 25.37], [4.65, 4.59, 23.26], [4.65, 1.73, 23.27], [6.21, 3.16, 23.3], [3.1, 3.16, 23.3], [1.54, 1.73, 23.35], [1.54, 4.59, 23.35], [2.97, 3.16, 21.22], [0.12, 3.16, 21.22], [1.54, 4.73, 21.29], [1.54, 1.58, 21.29], [0.1, 6.32, 21.34], [2.98, 6.31, 21.34], [1.54, 1.43, 19.21], [1.54, 4.89, 19.21], [3.13, 6.31, 19.33], [6.17, 6.32, 19.33], [4.65, 4.83, 19.09], [4.65, 1.48, 19.08]], "relaxed_positions_A": [[6.22, 0.0, 6.54], [0.0, 3.16, 7.81], [1.55, 0.0, 7.63], [1.56, 1.96, 7.66], [1.56, 4.36, 7.66], [0.0, 0.0, 8.92], [6.22, 3.16, 9.68], [0.0, 0.0, 10.86], [1.55, 3.16, 10.89], [1.56, 5.1, 10.88], [1.56, 1.22, 10.87], [0.0, 3.16, 12.11], [0.0, 0.0, 12.81], [0.0, 3.16, 14.0], [1.55, -0.0, 14.05], [1.55, 1.92, 14.02], [1.55, 4.4, 14.02], [0.01, -0.0, 15.29], [0.04, 3.16, 15.95], [6.22, -0.0, 17.29], [1.55, 3.16, 17.11], [1.55, 5.09, 17.25], [1.55, 1.23, 17.25], [-0.13, 3.15, 19.42], [3.11, 0.0, 6.54], [3.11, 3.16, 7.81], [4.66, 0.0, 7.63], [4.67, 1.96, 7.66], [4.67, 4.36, 7.66], [3.11, 0.0, 8.92], [3.11, 3.16, 9.68], [3.11, 0.0, 10.86], [4.67, 3.16, 10.89], [4.67, 5.1, 10.88], [4.67, 1.22, 10.87], [3.11, 3.16, 12.11], [3.11, 0.0, 12.81], [3.1, 3.16, 14.0], [4.67, -0.0, 14.05], [4.66, 1.93, 14.03], [4.66, 4.39, 14.03], [3.1, 6.32, 15.29], [3.07, 3.16, 15.96], [3.11, -0.0, 17.29], [4.67, 3.16, 16.98], [4.66, 5.09, 17.14], [4.66, 1.23, 17.14], [3.23, 3.15, 19.42], [2.96, 3.15, 29.37], [0.15, 3.15, 29.38], [1.56, 4.72, 29.67], [1.55, 1.58, 29.67], [0.14, 6.31, 29.59], [2.96, 6.31, 29.58], [1.55, 1.44, 27.49], [1.55, 4.86, 27.49], [3.09, 6.31, 27.56], [0.01, 6.31, 27.56], [4.66, 4.88, 27.61], [4.66, 1.43, 27.61], [6.09, 6.31, 25.48], [3.24, 6.31, 25.48], [4.66, 1.58, 25.54], [4.66, 4.73, 25.54], [3.24, 3.15, 25.58], [6.09, 3.15, 25.58], [4.66, 4.58, 23.46], [4.66, 1.73, 23.46], [6.22, 3.15, 23.5], [3.1, 3.15, 23.5], [1.55, 1.71, 23.51], [1.55, 4.6, 23.51], [2.97, 3.15, 21.39], [0.14, 3.15, 21.39], [1.55, 4.75, 21.42], [1.55, 1.56, 21.42], [0.1, 6.31, 21.4], [3.01, 6.31, 21.4], [1.55, 1.45, 19.27], [1.55, 4.86, 19.27], [3.15, 6.31, 19.4], [6.18, 6.31, 19.4], [4.66, 4.81, 19.07], [4.66, 1.5, 19.08]], "largest_force_eV_per_A": 0.066}, "notes_on_the_results": {"warnings": ["The crystals have begun to react or mix, and the values include that. These atoms have lost at least half of their shortest bonds to their own crystal, and are bonded to the other: 2 O of RuO₂ (from Ru to Ti)."]}, "run_times": ["structure search with the learned potential PET-MAD and D3 (84 atoms): 223 s on 16 vCPUs (AMD EPYC).", "r²SCAN+rVV10 relaxation of a slab in our DFT code, 3 runs (36 to 84 atoms): 47 to 423 s each on 16 vCPUs (AMD EPYC).", "r²SCAN+rVV10 single point of a slab in our DFT code, 3 runs (36 to 84 atoms): 29 to 163 s each on 16 vCPUs (AMD EPYC, Intel Xeon)."]}